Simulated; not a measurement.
{"formula": "CrSbSe4", "space_group": "C2/m", "property": "electric field gradients and quadrupole couplings", "method": {"name": "r²SCAN+rVV10", "program": "dft", "known_error": "In our tests on 74 crystals, none a known magnet or with a U, 83 quadrupole couplings lay typically 10% from the measured ones, but small ones can be far off, and in four salts with nearly degenerate d orbitals Fe's Mössbauer splittings were mostly 1.6 to 3 times too large."}, "notes": ["The gradients are for atoms at rest. Vzz is the tensor's principal value of largest size. A coupling is the size of eQVzz/h, for the isotope's tabulated quadrupole moment Q (Stone, IAEA, INDC(NDS)-0833, 2021). A site's number counts its element's sites in the structure's order.", "Spin–orbit coupling is left out, which can move the gradients at and beside Sb. In our tests it moved some heavy elements' by next to nothing, and Bi's in Bi₂Se₃ by over half.", "The remaining notes are on the crystal's structure and ground state.", "Without a U, r²SCAN+rVV10 can turn an insulating sulfide or selenide with moments into a metal, as r²SCAN did GaV₄S₈ in our tests, though most such metals had no gap in HSE06 either.", "r²SCAN+rVV10 can give a metal moments that are too large, or that the real one lacks, and can choose the wrong order."], "caution": "Some of these results are doubtful; see the notes after them.", "values": {"sites": {"Cr": {"Vzz_1e21_V_per_m2": 0.85, "asymmetry": 0.73, "isotope": "53Cr", "quadrupole_coupling_size_MHz": 3.08, "highest_NQR_line_MHz": 1.67}, "Sb": {"Vzz_1e21_V_per_m2": -4.51, "asymmetry": 0.36, "Vzz_axis": "towards a neighbouring Se", "isotope": "121Sb", "quadrupole_coupling_size_MHz": 59.3, "highest_NQR_line_MHz": 17.3}, "Se1": {"Vzz_1e21_V_per_m2": -18.7, "asymmetry": 0.04}, "Se2": {"Vzz_1e21_V_per_m2": 24.3, "asymmetry": 0.03}}}, "structure": {"cell": {"a": 12.101, "b": 3.723, "c": 6.45, "beta": 99.22}, "sites": [["Cr", "2a", 0, 0, 0], ["Sb", "2d", 0, 0.5, 0.5], ["Se", "4i", 0.1285, 0, 0.3509], ["Se", "4i", 0.3808, 0, 0.1168]], "relaxed_in": "r²SCAN+rVV10", "starting_structure": "a calculated one from the Alexandria database"}, "ground_state": {"method": "r²SCAN+rVV10", "program": "dft", "energy_above_hull_meV_per_atom": 18, "magnetic_order": "antiferromagnetic", "kind_of_order_is_decided_in_this_method": false}, "notes_on_the_results": {"notes": ["By Löwdin's projections, Sb's p orbital along the axis of Vzz holds 0.87 electrons, and the two across it 0.86 each on average. These counts move charge from anions to cations, so they compare only between sites with like neighbours, and to about 0.03 electron. In our tests an imbalance of under 0.2 electron followed the gradient poorly.", "At Cr, Se1 and Se2, a coarser mesh of k-points may change the gradient by up to a quarter, or by 0.04 × 10²¹ V/m² where it is small.", "The gradients are those of the magnetic state, whose order, uneven filling of the orbitals or slight distortion can give a site a gradient or an asymmetry that the structure's symmetry forbids. Where it makes a site's atoms differ, the largest is given. Vzz runs from +22.5 to +24.3 at Se2. An NQR line leaves out the hyperfine field of that order, which would split it.", "The remaining notes are on the crystal's structure and ground state.", "The magnetic order is undecided, since the lowest states are too close to rank with confidence."]}, "run_times": {"this_property": ["r²SCAN+rVV10 single point with electric field gradients, 2 runs (24 atoms, spin-polarised): 91 s (160 k-points) and 3.1 min (400 k-points) on 16 vCPUs (AMD EPYC).", "r²SCAN+rVV10 single point (24 atoms, 160 k-points, spin-polarised): 2.1 min on 16 vCPUs (AMD EPYC).", "Together these used 1.8 vCPU-hours."]}}